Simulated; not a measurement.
{"material": "amorphous Si₇₅Na₁₄Ti₁₁ oxide", "family": "silicate glasses and oxynitrides", "design": {"base": "Si", "second": "Ti", "second_percent": 11, "third": "Na", "third_percent": 14, "fourth": null, "fourth_percent": 0, "nitrogen": 0}, "nominal_atomic_percent": {"Na": 5.02, "O": 64.16, "Si": 26.88, "Ti": 3.94}, "method": "The learned potential PET-MAD-S 1.6 cooled 6 melts of about 100 atoms (starting temperature 4300 to 4500 K) at 94 to 98 K/ps, with its pressure corrected to DFT's, to 45% of their starting temperature, and then to 300 K in a few ps. r²SCAN+rVV10 then relaxed each glass's atoms and volume at 0 K. Springs kept the hot anions from pairing. So fast a quench leaves more disorder than a real glass has, and the composition may really crystallise or unmix. VASP then calculated the cells in r²SCAN+rVV10 at one k-point, without spin. A cell counts as relaxed if no force is over 0.15 eV/Å. A learned potential proposes how the ions follow a strain or a field, and directions in which it slides are pinned. That can leave one cell's modulus a fifth too high. The moduli are Voigt's averages, an upper bound. Neighbours are counted within 1.32 times the cation's usual distance to its three nearest anions, and their means are over the cations. The mean bond length averages each kind of bond's median. The formation energy is from the elements' crystals and molecules, whose runs had their own cutoff and k-meshes, with no correction. The electrons' responses are plain r²SCAN's. The spectrum is of independent electrons on a finer mesh, with the empty bands raised by HSE06's shift. Tauc's line is fitted where α is 30,000 to 100,000 per cm, and no gap is given where it ends well below the cells' lowest transitions. The index is at 633 nm, from ε∞ in a finite field, with that spectrum's dispersion.", "check_against_measurements": {"summary": "Against measurements on dense films and bulk glasses of oxides and oxynitrides, this method's mean error, and its root-mean-square error in a change, were: density 1% low and 5% (45 cases); Young's modulus 18% low and 21% (29 cases); index 1% high and 3% (34 cases); dielectric constant κ 3% low and 37% (76 cases); Tauc gap 13% low and 23% (31 cases, and 1 with no value). Over amorphous materials of all sorts, they were 1% high and 2% for 50 bond lengths, and 1% high and 13% for 53 coordination numbers. No formation energy or thermal conductivity was compared.", "properties": {"density": {"bar": "met", "least_change_taken_as_resolved": "12%"}, "Young's modulus": {"bar": "missed, with an error in a change of 21% (23% among films), against a bar of 11% and 64% for predicting no change", "least_change_taken_as_resolved": "26%"}, "refractive index": {"bar": "missed, with an error in a change of 4.1% among films, against a bar of 3.5% and 19% for predicting no change", "least_change_taken_as_resolved": "7%"}, "dielectric constant κ": {"bar": "missed, with an error in a change of 37% (45% among films), against a bar of 15% and 90% for predicting no change", "least_change_taken_as_resolved": "57%"}, "Tauc gap": {"bar": "missed, with an error in a change of 23%, against a bar of 9% and 39% for predicting no change", "least_change_taken_as_resolved": "26%"}, "mean bond length": {"bar": "missed, with an error in a change of 2.7% among films, against a bar of 2% and 22% for predicting no change", "least_change_taken_as_resolved": "4%"}, "mean coordination number": {"bar": "missed, with an error in a change of 13% (15% among films), against a bar of 10% and 69% for predicting no change", "least_change_taken_as_resolved": "17%"}}}, "density_g_per_cm3": {"mean": 2.403, "standard_error": 0.024, "cells": 6}, "youngs_modulus_gpa": {"mean": 60.311, "standard_error": 0.831, "cells": 6}, "refractive_index": {"mean": 1.547, "standard_error": 0.007, "cells": 4}, "static_dielectric_constant": {"mean": 5.184, "standard_error": 0.186, "cells": 4}, "tauc_gap_ev": {"mean": 5.286, "standard_error": 0.092, "cells": 4}, "mean_coordination": {"mean": 4.255, "standard_error": 0.05, "cells": 6}, "mean_bond_length_angstrom": {"mean": 1.796, "standard_error": 0.019, "cells": 6}, "formation_energy_ev_per_atom": {"mean": -2.949, "standard_error": 0.003, "cells": 6}, "reuss_lower_bound_on_youngs_modulus_gpa": 51.796, "neighbours": {"Na": {"O": {"number": 5.333, "median_distance_angstrom": 2.467}}, "O": {"Na": {"number": 0.413, "median_distance_angstrom": 2.467}, "Si": {"number": 1.68, "median_distance_angstrom": 1.622}, "Ti": {"number": 0.282, "median_distance_angstrom": 1.852}}, "Si": {"O": {"number": 4.012, "median_distance_angstrom": 1.622}}, "Ti": {"O": {"number": 4.542, "median_distance_angstrom": 1.852}}}, "spectrum": {"note": "Near and below the gap it includes the defect states that so fast a quench leaves.", "photon_energy_ev": [4.3, 4.8, 5.3, 5.8, 6.3, 6.8, 7.3, 7.8, 8.3], "epsilon_2": [0.002, 0.028, 0.041, 0.3, 0.784, 0.691, 0.791, 0.782, 0.839]}, "notes_on_the_results": {"remarks": ["HSE06's highest filled and lowest empty levels at Γ, which may be a defect's, lie 4.03, 4.67, 4.35, 3.95 eV apart in the cells. It puts the six levels on each side of the gap 1.31 eV further apart, on average, than r²SCAN does.", "Tauc's line is fitted to the cells' mean r²SCAN spectrum of independent electrons, raised by that much, where α is 30,000 to 100,000 cm⁻¹. α first reaches 10,000 cm⁻¹ at 5.45 eV and 100,000 cm⁻¹ at 6.05 eV.", "The cells' own indices are 1.562, 1.530, 1.543, 1.554, and those cells' mean density is 2.397 g/cm³."]}, "run_times": ["melt and quench on the learned potential PET-MAD-S 1.6 (with VASP's single points, to correct its pressure), 6 runs (99 to 102 atoms): 6,719 to 8,616 s each on 4 vCPUs (AMD EPYC).", "r²SCAN+rVV10 relaxation in VASP, 6 runs (99 to 102 atoms): 888 to 2,332 s each on 16 vCPUs (AMD EPYC, Intel Xeon).", "r²SCAN response to a field in VASP, 4 runs (99 to 102 atoms): 1,654 to 2,892 s each on 16 vCPUs (AMD EPYC).", "r²SCAN response to a field in VASP (again, by damped steps, as the Born charges had missed their sum rule), 3 runs (99 to 102 atoms): 1,359 to 2,793 s each on 16 vCPUs (AMD EPYC, Intel Xeon).", "r²SCAN+rVV10 force constants in VASP, 4 runs (99 to 102 atoms): 1,002 to 2,039 s each on 16 vCPUs (AMD EPYC, Intel Xeon).", "r²SCAN+rVV10 elastic constants in VASP, 6 runs (99 to 102 atoms): 1,692 to 3,049 s each on 16 vCPUs (AMD EPYC, Intel Xeon).", "HSE06 levels in VASP, 4 runs (99 to 102 atoms): 157 to 236 s each on 16 vCPUs (AMD EPYC, Intel Xeon).", "r²SCAN optical spectrum in VASP, 4 runs (99 to 102 atoms): 558 to 905 s each on 16 vCPUs (AMD EPYC, Intel Xeon)."]}